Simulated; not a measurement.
{"formula": "ZrNb2As", "space_group": "Cmcm", "property": "electric field gradients and quadrupole couplings", "method": {"name": "r²SCAN", "program": "our DFT code", "known_error": "In our tests on 74 crystals, 83 quadrupole couplings of various elements lay typically 10% from the measured ones, and within 25% four times in five, though small ones can be far off."}, "notes": ["The gradients are for atoms at rest. Vzz is the tensor's principal value of largest size. A coupling is the size of eQVzz/h, for the isotope's tabulated quadrupole moment Q (Stone, IAEA, INDC(NDS)-0833, 2021)."], "caution": "Some of these results are doubtful; see the notes after them.", "values": {"sites": {"Zr": {"Vzz_1e21_V_per_m2": 4.26, "asymmetry": 0.9, "isotope": "91Zr", "quadrupole_coupling_size_MHz": 18.1, "highest_NQR_line_MHz": 4.87}, "Nb": {"Vzz_1e21_V_per_m2": -5.35, "asymmetry": 0.49, "isotope": "93Nb", "quadrupole_coupling_size_MHz": 41.4, "highest_NQR_line_MHz": 6.76}, "As": {"Vzz_1e21_V_per_m2": 2.21, "asymmetry": 0.17, "Vzz_axis": "along b (towards a neighbouring Zr)", "isotope": "75As", "quadrupole_coupling_size_MHz": 16.6, "highest_NQR_line_MHz": 8.34}}}, "structure": {"cell": {"a": 3.583, "b": 10.097, "c": 8.241}, "sites": [["Zr", "4c", 0, 0.0385, 0.25], ["Nb", "8f", 0, 0.3522, 0.052], ["As", "4c", 0, 0.7529, 0.25]], "relaxed_in": "r²SCAN", "starting_structure": "a calculated one from the Alexandria database"}, "ground_state": {"method": "r²SCAN", "program": "our DFT code", "energy_above_hull_meV_per_atom": 82, "magnetic_order": "none"}, "repeats": [{"of": "a calculation of field gradients", "report": ["Electric field gradients at As, by VASP in r²SCAN, for the crystal at rest. Vzz is the tensor's principal value of largest size, in 10²¹ V/m², and η its asymmetry. C_Q is the size of eQVzz/h, for ⁷⁵As, which has spin 3/2 and Q = +311 mb. Every atom is held where it was in our DFT code's calculation of the field gradients.", "As: Vzz = +2.27 along b (towards a neighbouring Zr) and η = 0.12, so ⁷⁵As has C_Q = 17.1 MHz and its NQR line at 8.56 MHz.", "Vzz at other sites: Zr +4.20 (with η = 0.92, so of unsure sign), Nb −5.22.", "In our tests in r²SCAN, gradients of over 10²¹ V/m² differed between the two codes by 2.5% in the median, and by 14% or more at one site in ten.", "The number of sites follows from the structure, which the repeat holds, so it isn't checked."]}], "notes_on_the_results": {"notes": ["By Löwdin's projections, As's p orbital along the axis of Vzz holds 1.24 electrons, and the two across it 1.24 each on average. These counts move charge from anions to cations, so they compare only between sites with like neighbours, and to about 0.03 electron. In our tests an imbalance of under 0.2 electron followed the gradient poorly.", "At Zr and Nb, a coarser mesh of k-points may change the gradient by up to a quarter, or by 0.04 × 10²¹ V/m² where it is small.", "Where the asymmetry is near 1, Vzz's sign and axis say little."]}, "run_times": {"this_property": ["Our DFT code, r²SCAN single point with electric field gradients, 2 runs (8 atoms): 11 s (1,280 k-points) and 18 s (2,688 k-points) on 16 vCPUs (AMD EPYC).", "Our DFT code, r²SCAN single point (8 atoms, 600 k-points): 33 s on 4 vCPUs (Intel Xeon).", "Together these used 9.9 vCPU-minutes."]}}